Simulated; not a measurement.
{"formula": "Cr3Ga", "space_group": "Pm-3n", "property": "the formation energy and the cohesive energy", "method": {"name": "the RPA on formation and cohesion, starting from the crystal as relaxed in r²SCAN", "program": "VASP 6.6.1", "as_run": ["VASP calculated the energy by the RPA, with exact exchange, on r²SCAN's orbitals, for the structure that r²SCAN relaxed, and moved no atom."], "by_quantity": ["formation energy, cohesive energy: RPA"], "in_general": "Exact exchange plus correlation in the random-phase approximation (RPA), on r²SCAN's orbitals, for the relaxed crystal, its elements and most free atoms, without vibrations. It takes metals and magnets. In our tests it missed 41 measured formation enthalpies by 0.05 eV per atom on average, and r²SCAN by 0.07. Twelve light insulators' cohesive energies were 0.1 to 0.4 eV per atom below the measurements in Goldzak et al. (2022). VASP gives the exchange and correlation energies. In a second check, our DFT code repeats them for the crystal and most elements, but no free atom. Our own scripts combine and extrapolate runs with several cutoffs, k-meshes, boxes and frozen cores.", "caveats": ["In our two tests on magnetic alloys the RPA was no surer than r²SCAN: both came within 0.02 eV per atom of CoPt's measured formation enthalpy, and bound FePt about 0.1 too strongly.", "The error is judged from the changes with the k-mesh and from tests against a second program. The cohesive energy's error also has an allowance for the free atoms, which is largest, and partly a guess, for an open d shell. Both errors leave out the RPA's own error.", "The RPA's orbitals, r²SCAN's and not PBEsol's, were chosen here partly because they matched measured energies and volumes slightly better, in tests that may have included this crystal."]}, "notes": ["VASP calculated the energy by the RPA, with exact exchange, on r²SCAN's orbitals, for the structure that r²SCAN relaxed, and moved no atom.", "In our two tests on magnetic alloys the RPA was no surer than r²SCAN: both came within 0.02 eV per atom of CoPt's measured formation enthalpy, and bound FePt about 0.1 too strongly.", "Each code has its own such shift, which cancels in a formation energy as far as the atoms keep their elements' moments.", "The exact exchange has a correction for the frozen outer core of Ga, from separate runs with and without those shells in the valence.", "The error is judged from the changes with the k-mesh and from tests against a second program. The cohesive energy's error also has an allowance for the free atoms, which is largest, and partly a guess, for an open d shell. Both errors leave out the RPA's own error. The calculations went as far as 64 k-points for Cr₃Ga, with reduced cutoffs on the finest mesh."], "values": {"formation_energy_by_the_RPA_in_eV_per_atom": 0.06, "cohesive_energy_by_the_RPA_in_eV_per_atom": 3.34}, "structure": {"cell": {"a": 4.859}, "sites": [["Cr", "6c", 0.25, 0, 0.5], ["Ga", "2a", 0, 0, 0]], "relaxed_in": "r²SCAN", "starting_structure": "a measured one from the Crystallography Open Database"}, "notes_on_the_results": {"notes": ["Formation energy by the RPA: 0.06 ± 0.06 eV per atom, from antiferromagnetic bcc Cr (space group Im-3m) and α-Ga (space group Cmce), whose energies were found beforehand. r²SCAN makes the moments of metallic Cr too large, so the magnetic part of its energy is the RPA's on PBEsol's orbitals, which in VASP lowers the metal's energy by 0.10 eV for each Cr atom. Solid Ga is as r²SCAN+rVV10 relaxed it, and Cr as PBE did.", "r²SCAN itself gives a formation energy of −0.007 eV per atom.", "Cohesive energy by the RPA: 3.34 ± 0.10 eV per atom, from free atoms, without zero-point motion. For comparison, it gives 3.62 for antiferromagnetic bcc Cr and 2.72 for α-Ga, in eV per atom.", "r²SCAN itself gives a cohesive energy of 3.33 eV per atom. On the same structure as the RPA, exact exchange alone gives −2.0 eV per atom, so that without correlation the crystal wouldn't be bound.", "Cr₃Ga was run with spin, in the magnetic order that it was relaxed in, and r²SCAN's orbitals give it up to 2.9 μB on an atom.", "The energy of Cr₃Ga is lowered by an estimated 0.08 eV per atom, in step with its pure elements' when their magnetism is taken from PBEsol's orbitals, which give truer moments."], "on_the_method": {"uncertainty_of_the_calculation": {"formation energy": "0.06 eV per atom", "cohesive energy": "0.1 eV per atom"}}}, "run_times": {"this_calculation": ["Choice of k-meshes: 1 s on 4 vCPUs (Intel Xeon).", "VASP, r²SCAN ground state, 2 runs (8 atoms, spin-polarised): 44 s (2×2×2 k-mesh) and 21 min (12×12×12 k-mesh) on 16 vCPUs (AMD EPYC).", "VASP, RPA@r²SCAN total energy with its ground state (8 atoms, 2×2×2 k-mesh, 540 eV cutoff, all bands, 360 eV response cutoff, spin-polarised): 39 min on 32 vCPUs (AMD EPYC).", "VASP, EXX@r²SCAN energy with its ground state, 2 runs (8 atoms, 2×2×2 k-mesh, spin-polarised): 83 s to 2.0 min each on 16 vCPUs (AMD EPYC).", "VASP, RPA@r²SCAN total energy at reduced cutoffs with its ground state (8 atoms, 2×2×2 k-mesh, 400 eV cutoff, bands to 220 eV, 150 eV response cutoff, spin-polarised): 4.9 min on 16 vCPUs (AMD EPYC).", "VASP, RPA@r²SCAN total energy at reduced cutoffs with its ground state, 2 runs (8 atoms, 400 eV cutoff, bands to 220 eV, 150 eV response cutoff, spin-polarised): 17 min (3×3×3 k-mesh) and 73 min (4×4×4 k-mesh) on 32 vCPUs (AMD EPYC).", "Together these used 77 vCPU-hours."]}}